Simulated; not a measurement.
{"formula": "K2PbThTe4", "space_group": "P2/m", "property": "effective masses", "method": {"name": "r²SCAN+rVV10 without spin–orbit coupling or phonons, as the bare bands' conductivity masses, averaged over each edge's carriers at 300 K", "program": "The DFT code and BoltzTraP2 26.3.1", "known_error": "We have no test on the bands of thorium, whose masses depend strongly on the functional."}, "notes": ["A carrier's mass is the harmonic mean over directions.", "The distance to the next band is the least at one k-point, among the states within 0.1 eV of the edge.", "In reality an actinide's 5f bands are much changed by spin–orbit coupling and by correlation, which are left out, so the figures for any edge that is made of them are only a rough guide.", "Coordinates of k are in the reciprocal axes of the conventional cell.", "The remaining notes are on the crystal's structure and ground state.", "With spin–orbit coupling a gap in r²SCAN+rVV10 is usually too narrow, so it needn't be nearer the real one than the gap without."], "caution": "The crystal's structure or ground state is in some doubt; see the notes after the results.", "structure": {"cell": {"a": 8.063, "b": 4.633, "c": 8.455, "beta": 107.96}, "sites": [["K", "1a", 0, 0, 0], ["K", "1e", 0.5, 0.5, 0], ["Pb", "1f", 0, 0.5, 0.5], ["Th", "1g", 0.5, 0, 0.5], ["Te", "2m", 0.2523, 0, 0.7183], ["Te", "2n", 0.27, 0.5, 0.2835]], "relaxed_in": "r²SCAN+rVV10", "starting_structure": "a calculated one from the Alexandria database"}, "values": {"electron_mass_mₑ": 0.85, "electron_masses_by_direction_mₑ": {"along b": 0.47, "along [101]": 0.76, "at 4° from [10−1]": 14}, "electron_density_of_states_mass_mₑ": 1.4, "effective_density_of_conduction_states_at_300_K_per_cm3": 4e+19, "conduction_bottom_at": "Γ", "distance_to_the_next_conduction_band_eV": 0.59, "hole_mass_mₑ": 1.2, "hole_masses_by_direction_mₑ": {"at 7° from the normal to the bc plane": 0.65, "along b": 1.5, "at 7° from c": 2.7}, "hole_density_of_states_mass_mₑ": 1.5, "effective_density_of_valence_states_at_300_K_per_cm3": 4.4e+19, "valence_top_at": "zone-boundary point k = (0.5, 0, 0)", "distance_to_the_next_valence_band_eV": 0.19}, "ground_state": {"method": "r²SCAN+rVV10", "program": "dft", "energy_above_hull_meV_per_atom": 3, "magnetic_order": "none"}, "notes_on_the_results": {"notes": ["The remaining notes are on the crystal's structure and ground state.", "Spin–orbit coupling narrows the gap in r²SCAN+rVV10 little, if at all. In our tests on such compounds of Pb, Bi or Po, that gap was typically 20 to 30% narrower than HSE06's, which may itself be too wide."]}, "run_times": {"this_property": ["r²SCAN+rVV10 single point with band energies (8 atoms, 32 k-points, bands at 52 k-points): 14 s on 4 vCPUs (AMD EPYC).", "r²SCAN+rVV10 single point with band energies, 5 runs (8 atoms, 32 k-points): from 18 s (bands at 260 k-points) to 27 s (bands at 288 k-points) on 16 vCPUs (Intel Xeon), summing to 1.9 min.", "BoltzTraP2, band interpolation and Boltzmann transport (8 atoms, 3 bands, 819 irreducible k-points): 25 s on 4 vCPUs (AMD EPYC).", "Together these used 34 vCPU-minutes."]}}